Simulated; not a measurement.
{"formula": "NbMnB4", "space_group": "P6/mmm", "property": "optical response and colour of a metal", "method": {"name": "r²SCAN", "program": "dft", "known_error": "In our tests on 21 metals, its reflectance near 633 nm missed the measured one by 4 percentage points in the median, but by 19 to 28 in copper, TiN and AuAl₂, and in an earlier test by 38 in VN."}, "notes": ["The spectrum is that of independent particles, without local fields or spin–orbit coupling. The free electrons' damping isn't calculated, but taken as 0.1 eV. The transitions between bands are smeared by 0.1 eV, and their lifetimes, which would smooth peaks and dips, are left out.", "A reflectance is a flat surface's at normal incidence, and the colour is that of its mirror reflection in daylight. They and ε are means over polarisations. The film is free-standing and has that mean ε, and the sunlight is AM1.5G. The sphere is far smaller than the wavelength, and a value for a range is a mean over photon energy.", "These are the figures of the magnetic order that is given, and can change much with that order. The plasma energy and colour can be far off if the moments are false.", "The lowest plasmon is taken as the first energy at which ε₁ rises through zero with an ε₂ under 2, or under 5 if that zero is sharp. The strongest peak of energy loss can lie far higher. Over 8 eV ε₁ often grazes zero, so the plasmon can be many eV wide, and another zero could have counted. Its energy hasn't been tested against measurement.", "The remaining notes are on the crystal's structure and ground state.", "r²SCAN can give a metal moments that are too large, or that the real one lacks, and can choose the wrong order."], "values": {"unscreened_plasma_energy_of_free_electrons_eV": 5.75, "least_unscreened_plasma_energy_over_polarisations_eV": 5.41, "polarisation_of_plasmon_and_onset": "none, as they are those of the mean ε", "lowest_plasmon_eV": 23.7, "interband_onset_eV": null, "reflectance_percent": {"450 nm": 46, "550 nm": 52, "633 nm": 55, "650 nm": 55}, "permittivity_at_633_nm": {"ε1": -0.93, "ε2": 20}, "interband_ε2": {"0.5 eV": 34, "0.75 eV": 22, "1 eV": 25, "1.25 eV": 22, "1.5 eV": 23, "2 eV": 20, "3 eV": 13, "5 eV": 9.2}, "plasmonic_quality_−ε1/ε2_at_633_nm": 0.05, "colour_CIELAB": {"L*": 78, "a*": 1, "b*": 6, "C*": 6}, "sunlight_absorbed_by_an_opaque_piece_percent": 41, "daylight_through_a_10_nm_film_percent": 26, "width_of_hyperbolic_range_eV": 0.0, "absorption_of_a_small_sphere_in_water_um2_per_um3": {"400 to 700 nm": 16, "700 to 1350 nm": 5.9}, "mean_interband_ε2_from_800_to_2500_nm": 24}, "structure": {"cell": {"a": 3.038, "c": 6.442}, "sites": [["Nb", "1a", 0, 0, 0], ["Mn", "1b", 0, 0, 0.5], ["B", "4h", "1/3", "2/3", 0.2634]], "relaxed_in": "r²SCAN", "starting_structure": "a calculated one from the Open Quantum Materials Database"}, "ground_state": {"method": "r²SCAN", "program": "dft", "energy_above_hull_meV_per_atom": 32, "magnetic_order": "ferromagnetic"}, "notes_on_the_results": {"notes": ["The free electrons' plasma energy is 5.75 eV (5.9 across c and 5.4 along c). The mean ε₁ first rises through zero at 2.49 eV, but with an ε₂ of 15 that is too damped to count as a plasmon. The lowest zero that is sharp, or has little loss, is the plasmon at 23.70 eV.", "The mean ε₂ of the transitions between bands is already over 1 at 0.3 eV, the lowest energy that is looked at, so no onset is given. A clear window, in which it stays under 1 just above the plasmon, is looked for only where the plasmon lies under 5 eV.", "At 633 nm, by axis, ε is 0.25 + 20i across c and −3.3 + 21i along c. Depending on the polarisation, it reflects 54% across c and 57% along c, a contrast of 4 points by the unrounded values.", "The absorption of a small sphere of it in water has no strong, clear peak between 0.5 and 5 eV, but rises to 39 μm² per μm³ by 5 eV. The sphere's plasmon needs ε₁ near −3.5 and a small ε₂.", "From 7.01 eV to 8 eV, the highest that is looked at, ε₁ is negative for one polarisation and positive for another, and that is the widest of several such stretches. But to count as hyperbolic it has to be larger in size than ε₂ in both, and no such range is 0.05 eV wide. Within that stretch it comes nearest at 7.28 eV, where ε is 1.4 + 8.5i across c and −2.1 + 8.7i along c."]}, "run_times": {"this_property": ["r²SCAN single point with independent-particle optics (6 atoms, 2,048 k-points, 54 bands, k·p interpolation between the k-points, spin-polarised): 61 s on 4 vCPUs (AMD EPYC)."]}}